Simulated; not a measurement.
{"subject": "A step of wet etching: the Si–N bond of Si(NH₂)₂–NH in the ring Si(NH₂)₂NH(SiH₂NH)₃, attacked in water by OH⁻, with 3 further water molecules", "context": "The cluster is a free molecule that stands for one site of silicon nitride, with no lattice to hold it. The etchant is met in TMAH, KOH and ammonia baths. Clusters and etchants are crossed systematically, so this needn't be a workable etch, and one step's rate isn't a film's etch rate.", "cluster_smiles": "N[Si:1]1(N)N[SiH2]N[SiH2]N[SiH2][NH:2]1", "etchant_smiles": "[OH-:3]", "numbered_atoms": "1 is the centre, 2 leaves it, and 3 or an atom like it attacks. Protons on N, O, S and halogens are free to move, so the names are of the starting forms.", "total_charge": -1, "method": {"search": "A learned potential (OrbMol-v2), with a correction for the solvent that we fitted to DFT, searched at random for the complexes, intermediates and saddles, with protons passing directly or by way of the other molecules. It kept only paths on which the named etchant breaks the named bond, though a water may bind the centre too, and which leave the cluster's other bonds whole. So an attack by another of the molecules, on another bond or on a capping group may be faster. Most of that search ran on a quicker network that we taught to copy the potential, which then refined the lowest. All structures are closed shells, so no path by way of radicals, or of the solid's own electrons and holes, was searched.", "structures_and_vibrations": "B3LYP-D4 in PySCF, in a C-PCM continuum of water with SMD's radii (but at least 2 Å for metals), then converged the lowest candidates, followed each saddle downhill to both its ends by relaxations in short steps, and gave the vibrations, by differences of its forces. Its basis is def2-SVP on H to F, and def2-TZVP on heavier atoms without the main groups' f functions, with diffuse functions on N, chalcogens and halogens. Every structure, vibration and energy here is from DFT or beyond. ", "energies": "Final energies are single points by PySCF, in the def2-TZVPD basis with density fitting, in SMD's continuum of water at 25 °C, with SMD18's radii for Br and I and at least 2 Å for each metal. Elements past Kr have def2's scalar-relativistic core potentials, and there is no other relativity, no spin–orbit coupling and no counterpoise correction. The second continuum is C-PCM, with 1.2 times the van der Waals radii (1.32 Å for H, and at least 2.4 Å for metals) and no surface tensions. The values in a vacuum are on the same structures. There most ions with two or more negative charges don't bind their last electrons, which only the basis holds in. CCSD(T) is a composite estimate of its basis limit in a vacuum, with ωB97M-V's solvation energy added: Hartree–Fock in quadruple zeta, MP2's correlation extrapolated from triple and quadruple zeta (both by PySCF), and Psi4's DLPNO-CCSD(T) less its local MP2 in triple zeta, with its normal cut-offs, but for a tight one on pairs and looser ones on triples. The bases are jun-cc-pV(n+d)Z for H, B to F and Al to Cl, cc-pwCVnZ for the d block, and aug-cc-pwCVnZ less its highest diffuse shell for the heavier p block, with core potentials from Cu on. The d block's outer cores and the heavier p block's d shells are correlated, and other cores are frozen. On 14 small reactions of ours, the local approximation was 0.014 eV (0.6% of their mean size) from canonical CCSD(T) on average, and at most 0.04 eV (3%), and bound every complex a little too weakly.", "charges_and_bond_orders": "Charges, Wiberg's bond orders (both in intrinsic atomic orbitals) and frontier levels are ωB97M-V's in SMD. Atoms are numbered by their lines in that point's own structure, and angles are in degrees.", "free_energies": "A free energy adds to each method's energy the zero-point and thermal terms of a rigid rotor and harmonic oscillator, with Grimme's free-rotor entropy for soft modes, at 1 mol/L. Each state is the lowest arrangement that was found for it, with no symmetry number or entropy of conformers, so values are for one bond. Changes of conformer and of hydrogen bonds, the moves of protons away from an intermediate's centre or within the reactants' and products' complexes, and a metal's uptake of water are all taken to be fast.", "barriers_and_rates": "The barrier is the largest rise in free energy along the path, from the separate reactants, their complex, or any intermediate that is reached before that rise's top. B3LYP-D4, with estimated thermal terms, judges which minima off the path are so reached. But where such a minimum seemed deep enough to raise the barrier, and its way in lay within about 30 kJ/mol of that top, ωB97M-V at 25 °C settles it for all methods. Every method's barrier is along the path that is lowest by ωB97M-V, which needn't be its own lowest. Rates are Eyring's, with no tunnelling or recrossing. The continuum is that of pure water at 25 °C at every temperature, which is a rough stand-in for a hot or concentrated bath, and its own entropy is counted in the energy. Bringing molecules together costs a gas's entropy here, so a barrier from the separate reactants probably grows too fast with temperature, by roughly 15 kJ/mol in 100 K, and these rates give no reliable activation energy."}, "known_errors": "These calculations missed their check against measurements, in every method. On 31 measured rates of molecules in water, ωB97M-V's barriers are 13 kJ/mol (17%) off on average, which is over a hundredfold in rate. It orders 49 of 53 clearly different pairs of molecules' rates rightly, but its differences are about as far off as the measured ones are large. Against 19 etch rates of Si, Ge and their compounds, each taken as one site's barrier, it's 27 kJ/mol (30%) off, and orders only 16 of 21 clear pairs rightly, so it doesn't predict selectivities. Its 22 activation energies are 30 kJ/mol (51%) too low on average. No molecule tested an oxidation, fluoride's attack on Si, or any bond of Si or Ge but Si–O, and nothing tested HfO₂, ZrO₂, a low-k film or any III–V compound but AlN. For Si–N bonds, ωB97M-V's barriers are 38 kJ/mol (40%) too low on average against six etch rates of silicon nitride, and they wrongly make it faster than silica in dilute HF. Water's own path also runs in such a bath, so a barrier above water's doesn't mean that this etchant slows the step. In our own tests, three new searches in place of the one, with an earlier and less thorough way of following them up, moved 102 barriers by 4 kJ/mol (6%) on average, 13 of them by over 10, and by at most 26. Converging and vibrating the structures again in a triple-zeta basis on every atom moved 21 smaller cases' barriers by 1.2 kJ/mol (1.4%) on average, and by at most 4. The forces leave out the grid's response. Adding it, on a finer grid, moved 34 structures' free energies by 0.3 kJ/mol on average (0.4% of a typical barrier), and by at most 3.", "separate_reactants": {"about": "The zero of every level is the cluster alone at 1 mol/L, and the etchant together with its waters at 1 mol/L, each in the continuum.", "cluster": {"centre": "Si2", "centre's_charge": 1.73, "centre's_neighbours": [{"atoms": "Si2–N10", "group": "NH(Si), which leaves", "length_ang": 1.729, "bond_order": 0.75, "charge": -1.2, "hydrogen_bonds_accepted": 0}, {"atoms": "Si2–N1", "group": "NH₂", "length_ang": 1.718, "bond_order": 0.79, "charge": -1.05, "hydrogen_bonds_accepted": 0, "angle_from_the_leaving_atom": 104}, {"atoms": "Si2–N3", "group": "NH₂", "length_ang": 1.721, "bond_order": 0.82, "charge": -1.05, "hydrogen_bonds_accepted": 0, "angle_from_the_leaving_atom": 105}, {"atoms": "Si2–N4", "group": "NH(Si)", "length_ang": 1.73, "bond_order": 0.75, "charge": -1.19, "hydrogen_bonds_accepted": 0, "angle_from_the_leaving_atom": 118}], "highest_filled_eV": -9.228, "lowest_empty_eV": 0.846, "imaginary_modes_counted_as_real_per_cm": ["16i"]}, "etchant_with_its_waters": {"molecules": "OH⁻ + 3 H₂O", "highest_filled_eV": -9.85}}, "mechanism": "associative: the centre takes a new group, and the bond breaks afterwards", "lowest_path_found": [{"point": "the reactants' complex", "molecules": "Si₄H₁₄N₆ + OH⁻ + 3 H₂O", "free_energy_at_25_C_kJ_per_mol": {"ωB97M-V": 28.7, "PBE0-D3(BJ)": 25.0, "r²SCAN-D4": 23.7, "LC-ωPBE-D3(BJ)": 29.4, "ωB97M-V in C-PCM": 37.6}, "energy_without_thermal_terms_by_ωB97M-V_kJ_per_mol": -42.4, "centre": "Si2", "centre's_charge": 1.75, "centre's_neighbours": [{"atoms": "Si2–N10", "group": "NH(Si), which leaves", "length_ang": 1.731, "bond_order": 0.75, "charge": -1.2, "hydrogen_bonds_accepted": 0}, {"atoms": "Si2–N1", "group": "NH₂", "length_ang": 1.732, "bond_order": 0.78, "charge": -1.01, "hydrogen_bonds_accepted": 1, "angle_from_the_leaving_atom": 113}, {"atoms": "Si2–N3", "group": "NH₂", "length_ang": 1.732, "bond_order": 0.77, "charge": -1.01, "hydrogen_bonds_accepted": 1, "angle_from_the_leaving_atom": 113}, {"atoms": "Si2–N4", "group": "NH(Si)", "length_ang": 1.717, "bond_order": 0.77, "charge": -1.19, "hydrogen_bonds_accepted": 0, "angle_from_the_leaving_atom": 107}]}, {"point": "saddle 1", "what": "Between the two ends of its descents, Si2–O13 forms.", "unstable_mode_per_cm": "146i", "that_mode_mostly_changes": ["Si2–O13"], "free_energy_at_25_C_kJ_per_mol": {"ωB97M-V": 61.9, "PBE0-D3(BJ)": 64.6, "r²SCAN-D4": 58.8, "LC-ωPBE-D3(BJ)": 67.4, "ωB97M-V in C-PCM": 65.0}, "energy_without_thermal_terms_by_ωB97M-V_kJ_per_mol": -15.2, "centre": "Si2", "centre's_charge": 1.7, "centre's_neighbours": [{"atoms": "Si2–N10", "group": "NH(Si), which leaves", "length_ang": 1.738, "bond_order": 0.74, "charge": -1.18, "hydrogen_bonds_accepted": 0}, {"atoms": "Si2–N1", "group": "NH₂", "length_ang": 1.757, "bond_order": 0.72, "charge": -1.0, "hydrogen_bonds_accepted": 1, "angle_from_the_leaving_atom": 114}, {"atoms": "Si2–N3", "group": "NH₂", "length_ang": 1.731, "bond_order": 0.81, "charge": -1.04, "hydrogen_bonds_accepted": 0, "angle_from_the_leaving_atom": 116}, {"atoms": "Si2–N4", "group": "NH(Si)", "length_ang": 1.771, "bond_order": 0.69, "charge": -1.19, "hydrogen_bonds_accepted": 0, "angle_from_the_leaving_atom": 102}, {"atoms": "Si2–O13", "group": "OH", "length_ang": 2.466, "bond_order": 0.18, "charge": -0.93, "hydrogen_bonds_accepted": 2, "angle_from_the_leaving_atom": 80}]}, {"point": "intermediate 1", "what": "an adduct", "molecules": "Si₄H₁₅N₆O⁻ + 3 H₂O", "free_energy_at_25_C_kJ_per_mol": {"ωB97M-V": 27.1, "PBE0-D3(BJ)": 31.3, "r²SCAN-D4": 26.9, "LC-ωPBE-D3(BJ)": 30.8, "ωB97M-V in C-PCM": 25.6}, "energy_without_thermal_terms_by_ωB97M-V_kJ_per_mol": -68.9, "centre": "Si2", "centre's_charge": 1.68, "centre's_neighbours": [{"atoms": "Si2–N10", "group": "NH(Si), which leaves", "length_ang": 1.759, "bond_order": 0.72, "charge": -1.17, "hydrogen_bonds_accepted": 0}, {"atoms": "Si2–N1", "group": "NH₂", "length_ang": 1.833, "bond_order": 0.63, "charge": -1.0, "hydrogen_bonds_accepted": 1, "angle_from_the_leaving_atom": 93}, {"atoms": "Si2–N3", "group": "NH₂", "length_ang": 1.777, "bond_order": 0.71, "charge": -1.0, "hydrogen_bonds_accepted": 1, "angle_from_the_leaving_atom": 117}, {"atoms": "Si2–N4", "group": "NH(Si)", "length_ang": 1.767, "bond_order": 0.7, "charge": -1.16, "hydrogen_bonds_accepted": 1, "angle_from_the_leaving_atom": 122}, {"atoms": "Si2–O13", "group": "OH", "length_ang": 1.91, "bond_order": 0.4, "charge": -0.85, "hydrogen_bonds_accepted": 0, "angle_from_the_leaving_atom": 84}]}, {"point": "saddle 2", "what": "Between the two ends of its descents, Si2–N10 breaks and H32 moves from O13 to N10.", "unstable_mode_per_cm": "959i", "that_mode_mostly_changes": ["O13–H32", "N10–H32"], "free_energy_at_25_C_kJ_per_mol": {"ωB97M-V": 73.7, "PBE0-D3(BJ)": 69.0, "r²SCAN-D4": 62.7, "LC-ωPBE-D3(BJ)": 71.5, "ωB97M-V in C-PCM": 83.6}, "energy_without_thermal_terms_by_ωB97M-V_kJ_per_mol": 1.2, "centre": "Si2", "centre's_charge": 1.7, "centre's_neighbours": [{"atoms": "Si2–N10", "group": "NH₂(Si), which leaves", "length_ang": 2.007, "bond_order": 0.44, "charge": -1.04, "hydrogen_bonds_accepted": 0}, {"atoms": "Si2–N1", "group": "NH₂", "length_ang": 1.764, "bond_order": 0.73, "charge": -1.0, "hydrogen_bonds_accepted": 1, "angle_from_the_leaving_atom": 89}, {"atoms": "Si2–N3", "group": "NH₂", "length_ang": 1.773, "bond_order": 0.71, "charge": -0.99, "hydrogen_bonds_accepted": 1, "angle_from_the_leaving_atom": 87}, {"atoms": "Si2–N4", "group": "NH(Si)", "length_ang": 1.763, "bond_order": 0.71, "charge": -1.17, "hydrogen_bonds_accepted": 0, "angle_from_the_leaving_atom": 91}, {"atoms": "Si2–O11", "group": "OH", "length_ang": 1.783, "bond_order": 0.56, "charge": -0.97, "hydrogen_bonds_accepted": 0, "angle_from_the_leaving_atom": 180}], "other_changing_bonds": [{"atoms": "N10–H32", "length_ang": 1.235, "bond_order": 0.49}, {"atoms": "O13–H32", "length_ang": 1.303, "bond_order": 0.36}]}, {"point": "the products' complex", "molecules": "Si₄H₁₅N₆O⁻ + 3 H₂O", "free_energy_at_25_C_kJ_per_mol": {"ωB97M-V": -22.0, "PBE0-D3(BJ)": -23.4, "r²SCAN-D4": -30.6, "LC-ωPBE-D3(BJ)": -16.6, "ωB97M-V in C-PCM": -18.5}, "energy_without_thermal_terms_by_ωB97M-V_kJ_per_mol": -101.0, "centre": "Si2", "centre's_charge": 1.74, "centre's_neighbours": [{"atoms": "Si2–N10", "group": "NH₂(Si), which leaves", "length_ang": 4.471, "bond_order": 0, "charge": -1.02, "hydrogen_bonds_accepted": 1}, {"atoms": "Si2–N1", "group": "NH₂", "length_ang": 1.733, "bond_order": 0.77, "charge": -1.05, "hydrogen_bonds_accepted": 0}, {"atoms": "Si2–N3", "group": "NH₂", "length_ang": 1.759, "bond_order": 0.71, "charge": -1.02, "hydrogen_bonds_accepted": 1}, {"atoms": "Si2–N4", "group": "NH(Si)", "length_ang": 1.74, "bond_order": 0.72, "charge": -1.2, "hydrogen_bonds_accepted": 0}, {"atoms": "Si2–O14", "group": "O", "length_ang": 1.602, "bond_order": 0.92, "charge": -1.06, "hydrogen_bonds_accepted": 3}]}], "barrier": {"at_25_C_kJ_per_mol": {"ωB97M-V": 73.7, "PBE0-D3(BJ)": 69.0, "r²SCAN-D4": 62.7, "LC-ωPBE-D3(BJ)": 71.5, "ωB97M-V in C-PCM": 83.6}, "range_over_the_methods_kJ_per_mol": 20.9, "that_range_as_percent_of_ωB97M-V's_barrier": 28, "by_ωB97M-V_it_runs": "from the separate reactants to saddle 2", "its_parts_by_ωB97M-V_kJ_per_mol": {"energy_in_a_vacuum": -36.1, "the_continuum": 37.3, "zero_point_energy": 10.8, "thermal_enthalpy": -5.4, "minus_T_times_entropy": 67.1}, "the_same_rise_by_the_structures'_B3LYP-D4_kJ_per_mol": 86.1}, "rates": [{"celsius": 25, "barrier_by_ωB97M-V_kJ_per_mol": 73.7, "log10_of_the_rate_per_second_with_1_mol_per_L_of_etchant": {"ωB97M-V": -0.1, "PBE0-D3(BJ)": 0.7, "r²SCAN-D4": 1.8, "LC-ωPBE-D3(BJ)": 0.3, "ωB97M-V in C-PCM": -1.9}, "log10_of_the_dilute_rate_constant_from_the_separate_reactants_by_ωB97M-V_L_per_mol_s": -0.1}, {"celsius": 80, "barrier_by_ωB97M-V_kJ_per_mol": 85.9, "log10_of_the_rate_per_second_with_1_mol_per_L_of_etchant": {"ωB97M-V": 0.2, "PBE0-D3(BJ)": 0.9, "r²SCAN-D4": 1.8, "LC-ωPBE-D3(BJ)": 0.5, "ωB97M-V in C-PCM": -1.3}}], "another_path": {"mechanism": "associative: the centre takes a new group, and the bond breaks afterwards", "points": ["the reactants' complex", "saddle 1", "intermediate 1", {"point": "saddle 3", "what": "Between the two ends of its descents, H32 moves from O13 to N10.", "unstable_mode_per_cm": "952i", "that_mode_mostly_changes": ["O13–H32", "N10–H32"], "free_energy_at_25_C_kJ_per_mol": {"ωB97M-V": 73.4, "PBE0-D3(BJ)": 69.9, "r²SCAN-D4": 62.8, "LC-ωPBE-D3(BJ)": 73.5, "ωB97M-V in C-PCM": 81.7}, "energy_without_thermal_terms_by_ωB97M-V_kJ_per_mol": -1.2, "centre": "Si2", "centre's_charge": 1.7, "centre's_neighbours": [{"atoms": "Si2–N10", "group": "NH₂(Si), which leaves", "length_ang": 1.993, "bond_order": 0.44, "charge": -1.04, "hydrogen_bonds_accepted": 0}, {"atoms": "Si2–N1", "group": "NH₂", "length_ang": 1.781, "bond_order": 0.69, "charge": -0.99, "hydrogen_bonds_accepted": 1, "angle_from_the_leaving_atom": 88}, {"atoms": "Si2–N3", "group": "NH₂", "length_ang": 1.749, "bond_order": 0.77, "charge": -1.03, "hydrogen_bonds_accepted": 0, "angle_from_the_leaving_atom": 87}, {"atoms": "Si2–N4", "group": "NH(Si)", "length_ang": 1.769, "bond_order": 0.7, "charge": -1.17, "hydrogen_bonds_accepted": 0, "angle_from_the_leaving_atom": 91}, {"atoms": "Si2–O11", "group": "OH", "length_ang": 1.787, "bond_order": 0.55, "charge": -0.97, "hydrogen_bonds_accepted": 0, "angle_from_the_leaving_atom": 178}], "other_changing_bonds": [{"atoms": "N10–H32", "length_ang": 1.238, "bond_order": 0.49}, {"atoms": "O13–H32", "length_ang": 1.292, "bond_order": 0.37}]}, {"point": "intermediate 2", "what": "an adduct", "molecules": "Si₄H₁₆N₆O + OH⁻ + 2 H₂O", "free_energy_at_25_C_kJ_per_mol": {"ωB97M-V": 72.3, "PBE0-D3(BJ)": 73.3, "r²SCAN-D4": 68.4, "LC-ωPBE-D3(BJ)": 74.2, "ωB97M-V in C-PCM": 85.6}, "energy_without_thermal_terms_by_ωB97M-V_kJ_per_mol": -8.2, "centre": "Si2", "centre's_charge": 1.72, "centre's_neighbours": [{"atoms": "Si2–N10", "group": "NH₂(Si), which leaves", "length_ang": 2.098, "bond_order": 0.36, "charge": -0.97, "hydrogen_bonds_accepted": 0}, {"atoms": "Si2–N1", "group": "NH₂", "length_ang": 1.771, "bond_order": 0.7, "charge": -1.0, "hydrogen_bonds_accepted": 1, "angle_from_the_leaving_atom": 85}, {"atoms": "Si2–N3", "group": "NH₂", "length_ang": 1.745, "bond_order": 0.77, "charge": -1.03, "hydrogen_bonds_accepted": 0, "angle_from_the_leaving_atom": 86}, {"atoms": "Si2–N4", "group": "NH(Si)", "length_ang": 1.759, "bond_order": 0.72, "charge": -1.18, "hydrogen_bonds_accepted": 0, "angle_from_the_leaving_atom": 89}, {"atoms": "Si2–O11", "group": "OH", "length_ang": 1.758, "bond_order": 0.59, "charge": -0.96, "hydrogen_bonds_accepted": 0, "angle_from_the_leaving_atom": 178}]}, {"point": "saddle 4", "what": "Between the two ends of its descents, Si2–N10 breaks.", "unstable_mode_per_cm": "140i", "that_mode_mostly_changes": ["Si2–N10"], "free_energy_at_25_C_kJ_per_mol": {"ωB97M-V": 75.1, "PBE0-D3(BJ)": 80.4, "r²SCAN-D4": 73.9, "LC-ωPBE-D3(BJ)": 80.6, "ωB97M-V in C-PCM": 88.1}, "energy_without_thermal_terms_by_ωB97M-V_kJ_per_mol": 0.9, "centre": "Si2", "centre's_charge": 1.75, "centre's_neighbours": [{"atoms": "Si2–N10", "group": "NH₂(Si), which leaves", "length_ang": 2.426, "bond_order": 0.21, "charge": -1.0, "hydrogen_bonds_accepted": 0}, {"atoms": "Si2–N1", "group": "NH₂", "length_ang": 1.755, "bond_order": 0.72, "charge": -1.0, "hydrogen_bonds_accepted": 1, "angle_from_the_leaving_atom": 83}, {"atoms": "Si2–N3", "group": "NH₂", "length_ang": 1.728, "bond_order": 0.8, "charge": -1.03, "hydrogen_bonds_accepted": 0, "angle_from_the_leaving_atom": 80}, {"atoms": "Si2–N4", "group": "NH(Si)", "length_ang": 1.741, "bond_order": 0.74, "charge": -1.18, "hydrogen_bonds_accepted": 0, "angle_from_the_leaving_atom": 86}, {"atoms": "Si2–O11", "group": "OH", "length_ang": 1.716, "bond_order": 0.64, "charge": -0.95, "hydrogen_bonds_accepted": 0, "angle_from_the_leaving_atom": 178}]}, "the products' complex"], "barrier_at_25_C_kJ_per_mol": {"ωB97M-V": 75.1, "PBE0-D3(BJ)": 80.4, "r²SCAN-D4": 73.9, "LC-ωPBE-D3(BJ)": 80.6, "ωB97M-V in C-PCM": 88.1}}, "other_minima": [{"point": "intermediate 3", "what": "an adduct", "molecules": "Si₄H₁₆N₆O + OH⁻ + 2 H₂O", "free_energy_at_25_C_kJ_per_mol": {"ωB97M-V": 10.6, "PBE0-D3(BJ)": 15.1, "r²SCAN-D4": 5.7, "LC-ωPBE-D3(BJ)": 16.1, "ωB97M-V in C-PCM": 13.0}, "energy_without_thermal_terms_by_ωB97M-V_kJ_per_mol": -75.5, "centre": "Si2", "centre's_charge": 1.71, "centre's_neighbours": [{"atoms": "Si2–N10", "group": "NH(Si), which leaves", "length_ang": 1.743, "bond_order": 0.74, "charge": -1.18, "hydrogen_bonds_accepted": 0}, {"atoms": "Si2–N1", "group": "NH₃", "length_ang": 2.083, "bond_order": 0.37, "charge": -0.76, "hydrogen_bonds_accepted": 0, "angle_from_the_leaving_atom": 87}, {"atoms": "Si2–N3", "group": "NH₂", "length_ang": 1.761, "bond_order": 0.73, "charge": -1.0, "hydrogen_bonds_accepted": 1, "angle_from_the_leaving_atom": 119}, {"atoms": "Si2–N4", "group": "NH(Si)", "length_ang": 1.744, "bond_order": 0.74, "charge": -1.18, "hydrogen_bonds_accepted": 0, "angle_from_the_leaving_atom": 121}, {"atoms": "Si2–O13", "group": "OH", "length_ang": 1.739, "bond_order": 0.56, "charge": -0.91, "hydrogen_bonds_accepted": 0, "angle_from_the_leaving_atom": 91}]}], "net_reaction": {"about": "That bond's reaction with the neutral reagent, between separate molecules in the continuum with no explicit water, each at 1 mol/L but for water, which is pure. Against eight measured equilibria, ωB97M-V's net reactions are 28 kJ/mol (109%) too favourable for the four in which HF replaces a borate's OH, and 6 (47%) off on average for the rest.", "smiles": "N[Si]1(N)N[SiH2]N[SiH2]N[SiH2]N1 + O >> N[SiH2]N[SiH2]N[SiH2]N[Si](N)(N)O", "free_energy_at_25_C_kJ_per_mol": {"ωB97M-V": -17.8, "PBE0-D3(BJ)": -22.6, "r²SCAN-D4": -25.4, "LC-ωPBE-D3(BJ)": -16.0, "CCSD(T)": -14.0, "ωB97M-V in C-PCM": -19.3}, "energy_without_thermal_terms_by_ωB97M-V_kJ_per_mol": -52.7}, "other_saddles_or_held_points": {"about": "These are the structures' own B3LYP-D4 energies, with no thermal terms, above the reactants' complex. None is on the paths above.", "list": [{"between": ["intermediate 3", "intermediate 1"], "is_a_saddle": true, "energy_kJ_per_mol": 15.1, "changing_bonds_ang": ["N–H 1.31", "O–H 1.21"]}, {"between": ["the products' complex", "an adduct"], "is_a_saddle": true, "energy_kJ_per_mol": 45.9, "changing_bonds_ang": ["Si–N 2.47"]}, {"between": ["intermediate 3", "an adduct"], "is_a_saddle": true, "energy_kJ_per_mol": 62.4, "changing_bonds_ang": ["N–H 1.11", "O–H 1.20", "O–H 1.22", "O–H 1.52"]}, {"between": ["an adduct", "a side reaction's product"], "is_a_saddle": true, "energy_kJ_per_mol": 63.6, "changing_bonds_ang": ["N–Si 2.08", "N–H 1.11", "O–H 1.28", "O–H 1.55"]}]}, "starts_in_the_search": 9165, "series": ["Si(NH₂)₂ in a ring of NH and SiH₂, in which what changes is the ring's size", "Si(NH₂)₂–NH in the ring Si(NH₂)₂NH(SiH₂NH)₃ with each etchant"], "structures_ang": {"the separate cluster": ["N -0.972 -1.980 0.207", "Si -0.167 -1.132 -1.052", "N -0.027 -1.756 -2.649", "N -1.067 0.334 -1.237", "Si -1.996 1.265 -0.127", "N -0.983 2.306 0.817", "Si 0.700 2.142 1.166", "N 1.131 0.615 1.847", "Si 2.006 -0.684 1.114", "N 1.463 -1.007 -0.489", "H -1.987 -2.053 0.215", "H -0.551 -2.823 0.591", "H -0.854 -1.800 -3.241", "H 0.571 -2.563 -2.821", "H -0.847 0.830 -2.103", "H -2.775 0.340 0.734", "H -2.960 2.115 -0.875", "H -1.451 3.082 1.290", "H 1.017 3.260 2.091", "H 1.539 2.259 -0.052", "H 0.733 0.406 2.765", "H 3.460 -0.399 0.984", "H 1.839 -1.835 2.038", "H 2.175 -0.924 -1.214"], "the reactants' complex": ["N -0.334 1.389 -2.536", "Si 0.250 0.238 -1.381", "N 1.717 0.921 -0.765", "N -0.886 0.066 -0.105", "Si -1.834 -1.313 0.282", "N -0.839 -2.534 1.006", "Si 0.793 -2.424 1.535", "N 1.858 -2.372 0.173", "Si 1.494 -2.605 -1.498", "N 0.470 -1.338 -2.064", "O -1.423 2.569 1.521", "O -0.924 0.788 3.393", "O 1.193 2.981 1.193", "O -1.607 3.498 -0.998", "H 0.344 1.758 -3.204", "H -1.175 1.122 -3.051", "H 2.359 1.311 -1.458", "H 2.252 0.310 -0.147", "H -1.116 0.911 0.431", "H -2.905 -0.858 1.206", "H -2.499 -1.918 -0.902", "H -1.263 -3.459 1.099", "H 1.061 -3.607 2.394", "H 1.029 -1.208 2.358", "H 2.846 -2.213 0.381", "H 0.803 -3.891 -1.779", "H 2.814 -2.642 -2.183", "H -0.130 -1.570 -2.857", "H -1.912 3.247 2.010", "H -1.114 1.463 2.660", "H -0.223 0.224 3.034", "H 0.208 2.880 1.357", "H 1.383 2.306 0.499", "H -1.549 3.148 -0.061", "H -1.141 2.820 -1.541"], "saddle 1": ["N -1.041 1.205 0.197", "Si -0.784 -0.413 0.832", "N -1.811 -1.068 2.063", "N -1.323 -1.358 -0.564", "Si -1.686 -0.931 -2.184", "N -0.319 -0.381 -3.100", "Si 1.203 -1.190 -3.162", "N 2.148 -1.006 -1.717", "Si 1.833 -1.764 -0.172", "N 0.892 -0.862 0.937", "O 1.932 2.395 1.715", "O -2.154 2.308 3.457", "O -0.062 0.996 2.723", "O 1.345 1.860 -1.074", "H -1.033 1.935 0.905", "H -1.891 1.318 -0.357", "H -1.870 -0.591 2.957", "H -1.306 1.793 3.191", "H -1.486 -2.344 -0.357", "H -2.249 -2.154 -2.811", "H -2.675 0.175 -2.282", "H -0.295 0.626 -3.273", "H 0.875 -2.623 -3.373", "H 2.019 -0.665 -4.282", "H 3.121 -0.730 -1.866", "H 3.159 -1.985 0.457", "H 1.187 -3.069 -0.457", "H 1.420 -0.356 1.645", "H 1.175 1.858 2.118", "H 0.238 0.427 3.445", "H -1.834 3.133 3.848", "H 1.707 0.975 -1.280", "H 1.851 2.235 0.753", "H 0.442 1.647 -0.698", "H -2.727 -1.399 1.768"], "intermediate 1": ["N -1.923 -0.664 1.814", "Si -0.470 -0.816 0.706", "N 0.031 -2.431 1.249", "N -1.422 -0.649 -0.774", "Si -0.692 -1.080 -2.283", "N 0.341 0.107 -3.006", "Si 1.762 0.841 -2.359", "N 1.598 1.830 -0.935", "Si 1.747 1.247 0.703", "N 0.356 0.555 1.437", "O -1.372 2.239 -0.989", "O 1.600 -1.544 3.384", "O 0.997 -0.788 -0.518", "O -2.856 1.907 1.484", "H 1.462 -0.613 3.136", "H -2.657 -1.350 1.629", "H 0.572 -3.012 0.610", "H -0.708 -3.003 1.656", "H -2.436 -0.721 -0.705", "H -1.837 -1.170 -3.248", "H -0.088 -2.438 -2.291", "H -0.036 0.560 -3.838", "H 2.884 -0.122 -2.227", "H 2.174 1.811 -3.420", "H 1.875 2.804 -1.065", "H 2.963 0.407 0.865", "H 2.022 2.494 1.488", "H -0.394 2.311 -0.957", "H -1.485 1.256 -0.981", "H 1.082 -1.998 2.658", "H -0.163 1.134 2.093", "H 1.659 -1.487 -0.443", "H -2.549 0.953 1.622", "H -2.347 2.193 0.700", "H -1.689 -0.765 2.804"], "saddle 2": ["N -1.276 0.938 1.544", "Si -0.320 1.221 0.089", "N -1.154 1.549 -1.441", "N 1.438 1.112 0.026", "Si 2.566 0.083 -0.739", "N 2.962 -1.259 0.283", "Si 2.571 -1.445 1.949", "N 0.876 -1.745 2.070", "Si -0.194 -2.057 0.757", "N -0.494 -0.727 -0.359", "O -0.163 2.956 0.474", "O -3.960 0.613 0.571", "O -2.855 -1.043 -1.230", "O 0.569 1.600 -3.606", "H -1.336 0.021 1.978", "H -1.182 1.635 2.280", "H -1.557 2.482 -1.518", "H -1.851 0.870 -1.744", "H 1.858 2.005 0.284", "H 3.776 0.891 -1.053", "H 2.066 -0.478 -2.027", "H 3.522 -2.006 -0.132", "H 2.904 -0.251 2.769", "H 3.387 -2.581 2.456", "H 0.435 -1.596 2.979", "H -1.500 -2.393 1.375", "H 0.288 -3.197 -0.058", "H 0.033 -0.885 -1.224", "H -1.015 3.388 0.622", "H -3.094 0.861 0.979", "H -3.663 -0.045 -0.121", "H -1.649 -0.904 -0.758", "H -3.078 -1.982 -1.147", "H 1.123 0.809 -3.531", "H -0.029 1.562 -2.797"], "the products' complex": ["N 2.324 0.911 -2.035", "Si 1.044 1.190 -0.900", "N 0.772 2.845 -0.371", "N 1.618 0.437 0.560", "Si 2.311 -1.124 0.764", "N 1.512 -2.373 -0.132", "Si -0.154 -2.828 -0.120", "N -1.135 -1.477 0.275", "Si -2.109 -1.179 1.649", "N -1.385 0.034 2.671", "O -2.608 1.842 -0.916", "O -1.320 2.665 1.525", "O -0.424 -0.971 -3.562", "O -0.329 0.653 -1.527", "H 2.136 1.053 -3.025", "H 3.264 1.231 -1.812", "H 0.343 3.459 -1.065", "H 1.583 3.331 0.017", "H 1.219 0.820 1.416", "H 3.727 -1.192 0.316", "H 2.268 -1.381 2.230", "H 2.114 -2.910 -0.758", "H -0.445 -3.376 -1.475", "H -0.471 -3.892 0.870", "H -0.936 -0.657 -0.333", "H -2.300 -2.489 2.330", "H -3.447 -0.632 1.311", "H -0.433 -0.162 2.990", "H -1.752 1.387 -1.184", "H -1.286 1.746 1.889", "H -0.538 2.737 0.912", "H -0.367 -0.359 -2.755", "H -2.376 2.212 -0.041", "H -1.941 0.315 3.482", "H -0.479 -1.866 -3.196"], "saddle 3": ["N -0.976 1.852 -1.083", "Si -0.630 1.200 0.538", "N -1.928 0.581 1.535", "N 1.081 1.119 0.980", "Si 2.460 0.285 0.416", "N 2.657 -1.241 1.215", "Si 1.836 -1.807 2.620", "N 0.157 -1.985 2.266", "Si -0.537 -2.072 0.691", "N -0.527 -0.610 -0.290", "O -0.689 2.805 1.320", "O 0.980 1.615 -2.963", "O -2.392 -0.897 -1.970", "O -0.901 -0.234 -4.109", "H -1.308 2.816 -1.087", "H -1.618 1.292 -1.645", "H -2.525 -0.182 1.230", "H -2.449 1.218 2.131", "H 1.342 1.943 1.520", "H 3.641 1.161 0.650", "H 2.414 -0.001 -1.047", "H 3.392 -1.851 0.855", "H 1.941 -0.900 3.793", "H 2.495 -3.092 2.975", "H -0.487 -1.681 2.997", "H -1.956 -2.463 0.861", "H 0.180 -3.115 -0.084", "H 0.258 -0.629 -0.947", "H -1.575 3.192 1.307", "H 0.320 1.744 -2.205", "H 1.696 1.089 -2.573", "H -1.481 -0.732 -1.070", "H -3.161 -0.356 -1.743", "H -1.485 -0.443 -3.324", "H -0.223 0.380 -3.758"], "intermediate 2": ["N -0.997 1.832 -1.049", "Si -0.627 1.253 0.583", "N -1.899 0.570 1.563", "N 1.077 1.120 1.000", "Si 2.462 0.305 0.417", "N 2.655 -1.238 1.183", "Si 1.848 -1.819 2.591", "N 0.155 -1.954 2.272", "Si -0.540 -2.113 0.712", "N -0.512 -0.648 -0.300", "O -0.685 2.831 1.354", "O 0.948 1.636 -2.965", "O -2.545 -0.817 -2.113", "O -0.808 -0.411 -4.036", "H -1.350 2.788 -1.078", "H -1.633 1.238 -1.585", "H -2.511 -0.162 1.213", "H -2.426 1.198 2.165", "H 1.342 1.914 1.583", "H 3.637 1.181 0.670", "H 2.404 0.051 -1.051", "H 3.385 -1.845 0.806", "H 1.985 -0.938 3.779", "H 2.481 -3.127 2.900", "H -0.459 -1.526 2.966", "H -1.969 -2.470 0.847", "H 0.194 -3.166 -0.026", "H 0.287 -0.656 -0.941", "H -1.569 3.220 1.364", "H 0.297 1.746 -2.201", "H 1.695 1.154 -2.578", "H -1.353 -0.699 -0.960", "H -3.282 -0.190 -2.088", "H -1.496 -0.529 -3.298", "H -0.189 0.270 -3.701"], "saddle 4": ["N -0.439 1.891 -1.039", "Si -0.153 1.176 0.538", "N -1.406 0.174 1.181", "N 1.504 1.005 1.044", "Si 2.960 0.495 0.302", "N 3.348 -1.125 0.784", "Si 2.597 -2.041 2.039", "N 0.928 -2.300 1.680", "Si 0.283 -2.371 0.086", "N 0.223 -0.835 -0.767", "O -0.432 2.571 1.497", "O -3.131 2.577 -1.016", "O -1.935 -1.071 -2.588", "O -4.040 -0.104 -1.420", "H 0.007 2.802 -1.150", "H -0.247 1.339 -1.872", "H -1.864 -0.534 0.618", "H -2.091 0.634 1.778", "H 1.673 1.586 1.867", "H 4.044 1.429 0.710", "H 2.860 0.542 -1.180", "H 4.186 -1.539 0.371", "H 2.640 -1.392 3.375", "H 3.367 -3.310 2.107", "H 0.276 -1.945 2.382", "H -1.115 -2.855 0.152", "H 1.122 -3.328 -0.678", "H 1.060 -0.664 -1.328", "H -1.341 2.901 1.468", "H -3.302 3.120 -1.799", "H -2.156 2.341 -1.070", "H -0.572 -0.856 -1.458", "H -1.831 -0.666 -3.461", "H -3.808 0.832 -1.254", "H -3.215 -0.480 -1.898"], "intermediate 3": ["N 2.918 -1.451 0.321", "Si 1.048 -0.533 0.358", "N 0.388 -2.139 0.656", "N 1.614 0.438 1.691", "Si 0.508 1.533 2.427", "N -0.062 2.865 1.478", "Si -0.996 2.887 0.024", "N -0.241 2.448 -1.467", "Si 0.147 0.886 -2.105", "N 1.342 -0.046 -1.290", "O -0.581 -3.286 -1.731", "O -3.018 -1.888 -1.612", "O -0.478 0.300 0.354", "O -2.636 -1.078 0.777", "H 3.664 -0.781 0.117", "H 2.975 -2.180 -0.396", "H 0.971 -2.834 1.119", "H -0.532 -2.140 1.095", "H 2.566 0.402 2.046", "H -0.636 0.824 3.058", "H 1.264 2.176 3.547", "H 0.293 3.777 1.765", "H -2.297 2.201 0.194", "H -1.307 4.340 -0.158", "H 0.098 3.236 -2.020", "H -1.100 0.117 -2.346", "H 0.721 1.170 -3.458", "H -1.462 -2.846 -1.754", "H -0.160 -2.894 -0.918", "H -2.897 -1.536 -0.639", "H -2.795 -1.129 -2.172", "H -1.338 -0.214 0.530", "H -3.361 -0.509 1.073", "H 2.219 -0.221 -1.774", "H 3.159 -1.895 1.211"]}, "run_times": ["search by a learned potential (OrbMol-v2) plus a model of solvation (35 atoms): 1,147 s on 32 vCPUs (AMD EPYC).", "convergence of saddles, with the descents to their ends, by B3LYP-D4 in C-PCM water, in PySCF, 7 runs (35 atoms): 875 to 1,691 s each on 16 vCPUs (AMD EPYC, Intel Xeon).", "relaxation of the lowest candidates by B3LYP-D4 in C-PCM water, in PySCF, 5 runs (35 atoms): 578 to 1,047 s each on 16 vCPUs (AMD EPYC, Intel Xeon).", "vibrations by B3LYP-D4 in C-PCM water, in PySCF, 10 runs (27 to 35 atoms): 599 to 1,698 s each on 32 vCPUs (AMD EPYC, Intel Xeon).", "def2-TZVPD single points in PySCF, in four functionals in SMD water, and in ωB97M-V also in C-PCM and a vacuum, 11 runs (35 atoms): 885 to 1,277 s each on 8 vCPUs (AMD EPYC).", "search by a learned potential (OrbMol-v2) plus a model of solvation, 3 runs (11 to 27 atoms): 130 to 622 s each on 16 vCPUs (AMD EPYC).", "relaxation of the lowest candidates by B3LYP-D4 in C-PCM water, in PySCF, 2 runs (24 to 27 atoms): 290 to 488 s each on 8 vCPUs (AMD EPYC, Intel Xeon).", "vibrations by B3LYP-D4 in C-PCM water, in PySCF (24 atoms): 806 s on 16 vCPUs (AMD EPYC).", "relaxation of the lowest candidates by B3LYP-D4 in C-PCM water, in PySCF, 2 runs (3 to 11 atoms): 17 to 108 s each on 4 vCPUs (AMD EPYC).", "vibrations by B3LYP-D4 in C-PCM water, in PySCF, 2 runs (3 to 11 atoms): 7 to 101 s each on 4 vCPUs (AMD EPYC).", "search by a learned potential (OrbMol-v2) plus a model of solvation (3 atoms): 10 s on 4 vCPUs (AMD EPYC).", "def2-TZVPD single points in PySCF, in four functionals in SMD water, and in ωB97M-V also in C-PCM and a vacuum, 4 runs (3 to 27 atoms): 18 to 1,074 s each on 4 vCPUs (AMD EPYC)."]}